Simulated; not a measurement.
{"material": "SrGeO₃/La₀.₅Bi₀.₅AlO₃ on SrGeO₃(001)", "family": "junctions of perovskite oxides", "design": {"substrate": "SrGeO3", "face": "001", "first": "SrGeO3", "second": "La0.5Bi0.5AlO3"}, "junction": "SrGeO₃/La₀.₅Bi₀.₅AlO₃ on SrGeO₃(001)", "structure": "perovskite", "substrate": "SrGeO₃", "face": "(001)", "method": {"program": "dft", "version": "0.2.0 for most permittivities and relaxations of superlattices", "settings": "PAW at 520 eV. Each layer is relaxed in r²SCAN as a strained bulk crystal. Its band edges are those of a dielectric-dependent hybrid, which is PBE0 with its share of exact exchange set once to the inverse of the layer's electronic permittivity in r²SCAN. r²SCAN adds the shifts from a finer k-mesh and from spin–orbit coupling. The potentials at the atoms of an r²SCAN superlattice line up the two layers, whose middles are held while the interfaces relax, and the barriers are the mean of its two interfaces'."}, "check_against_measurements": {"summary": "The barrier for holes was compared with five measured junctions (Schafranek et al., 2011; Treske et al., 2015; Baniecki et al., 2017; Kim et al., 2019; Hoffmann et al., 2026), which are too few for a verdict. Two of the five are photoemission values that their authors think 0.3 and 0.4 eV too small, and two more junctions were left out since laboratories disagree. Its mean error was 0.58 eV in a value, more than the measured values' mean size of 0.34 eV, and 0.43 eV in a change between two junctions, which beats predicting no change (0.73 eV) only through one of the five. Two barriers calculated as 1.1 eV were measured as 0.16 and 0.30 eV, and one calculated as −0.54 eV as 0.15 eV. HSE06, which hadn't been chosen beforehand, did better on the same five, with 0.37 eV in a value and 0.16 eV in a change. The barrier for electrons did worse than predicting no change, with a mean error of 1.2 eV on six junctions, whose values were derived from valence offsets and gaps, or from tunnelling fits that their authors call underestimates (Kim et al., 2017 and 2019; Cho et al., 2021). Alloys and the gaps are unchecked.", "properties": {"barrier for holes": {"bar": "missed, with too few cases, an error in a change of 0.43 eV, against a bar of 0.35 and 0.73 for predicting no change, and an error in a value of 0.58 eV, against a bar of 0.17", "least_change_taken_as_resolved": "0.75 eV"}}, "failed": {"barrier for electrons": "an error in a change of 0.83 eV, against a bar of 0.13 and 0.27 for predicting no change"}}, "warnings": "An alloy is one small ordered cell, the interfaces are undoped, and the atoms don't vibrate. Whether a layer could be grown, or would relax its strain, separate or take another structure, is untested. Each bulk layer keeps a centre of inversion, so a ferroelectric is calculated unpolarised. The superlattice's free planes can polarise. In five junctions with a titanate, barring their moves in the plane changed the r²SCAN line-up by up to 0.05 eV. Relaxed in the DFT code's r²SCAN, eleven alloys' lattice constants lay from 0.1% below to 0.8% above the interpolated ones, so an alloy's strains can be out by that much. Two B cations in equal amounts are in rock-salt order, whose gap may be far from a random alloy's. The layers share an AO plane at one interface and a BO₂ plane at the other, and the barriers are the mean of the two. Those planes leave no charge even where the cations' valences differ, so any electron gas is left out.", "definitions": "The barrier for electrons is the second layer's conduction edge less the first's, and that for holes is the first's valence edge less the second's. Of the four methods, the last is the result, and the only one that the check against measurements speaks of. The substrate only sets the lattice in the plane. Strain is positive under tension, against a lattice that in an alloy is interpolated linearly between calculated ones.", "barriers_from_the_first_layer_into_the_second_eV": {"r²SCAN": {"electrons": 3.27, "holes": -0.032}, "HSE06": {"electrons": 3.17, "holes": -0.282}, "dielectric-dependent hybrid": {"electrons": 3.112, "holes": -0.476}, "that hybrid with spin–orbit coupling": {"electrons": 2.084, "holes": -0.462}}, "calculated_alignment": "staggered (type II)", "layers": [{"material": "SrGeO₃", "is_an_ordered_model_of_an_alloy": false, "strains_along_the_cell_vectors_in_the_plane_percent": [0.0, 0.0], "principal_strains_in_the_plane_percent": [0.0, 0.0], "strain_along_the_growth_percent": -0.01, "mean_bonds_A": {"Ge–O": 1.902}, "mean_B_O_B_angles_degrees": {"in the plane": 178.7, "across the plane": 178.1}, "electronic_permittivity_r2scan": 4.28, "share_of_exact_exchange": 0.234, "orbitals_of_the_edges_r2scan": {"valence": {"O 2p": 1.0}, "conduction": {"O 2s": 0.234, "O 2p": 0.018, "Ge 4s": 0.746}}, "gap_eV": {"r²SCAN": 0.971, "HSE06": 2.027, "dielectric-dependent hybrid": 2.573, "that hybrid with spin–orbit coupling": 2.571}, "structure_before_relaxing_A": {"symbols": ["O", "O", "O", "O", "O", "O", "O", "O", "O", "O", "O", "O", "Ge", "Ge", "Ge", "Ge", "Sr", "Sr", "Sr", "Sr"], "cell": [[5.378, 0.0, 0.0], [0.0, 5.378, 0.0], [0.0, 0.0, 7.606]], "positions": [[1.21005, 1.47895, -0.190141], [3.89905, 1.21005, 0.190141], [1.47895, 4.16795, -0.190141], [4.16795, 3.89905, 0.190141], [0.268913, 0.0, 1.9015], [2.420087, 2.689, 1.9015], [1.21005, 1.47895, 3.993141], [3.89905, 1.21005, 3.612859], [1.47895, 4.16795, 3.993141], [4.16795, 3.89905, 3.612859], [-0.268913, 0.0, 5.7045], [2.957913, 2.689, 5.7045], [0.0, 0.0, 0.0], [2.689, 2.689, 0.0], [0.0, 0.0, 3.803], [2.689, 2.689, 3.803], [2.689, 0.0, 1.9015], [0.0, 2.689, 1.9015], [2.689, 0.0, 5.7045], [0.0, 2.689, 5.7045]]}, "structure_after_relaxing_A": {"symbols": ["O", "O", "O", "O", "O", "O", "O", "O", "O", "O", "O", "O", "Ge", "Ge", "Ge", "Ge", "Sr", "Sr", "Sr", "Sr"], "cell": [[5.378, 0.0, 0.0], [0.0, 5.378, 0.0], [0.0, 0.0, 7.605393]], "positions": [[1.344279, 1.344725, 7.583852], [4.033279, 1.344275, 0.021541], [1.344721, 4.033725, 7.583852], [4.033721, 4.033275, 0.021541], [0.03072, 0.0, 1.901348], [2.65828, 2.689, 1.901348], [1.344279, 1.344725, 3.824237], [4.033279, 1.344275, 3.781156], [1.344721, 4.033725, 3.824237], [4.033721, 4.033275, 3.781156], [5.34728, -0.0, 5.704045], [2.71972, 2.689, 5.704045], [-0.0, 0.0, 0.0], [2.689, 2.689, 0.0], [0.0, 0.0, 3.802696], [2.689, 2.689, 3.802696], [2.6895, -5.5e-05, 1.901348], [-0.0005, 2.688945, 1.901348], [2.6885, 5.5e-05, 5.704045], [0.0005, 2.689055, 5.704045]]}}, {"material": "La₀.₅Bi₀.₅AlO₃", "is_an_ordered_model_of_an_alloy": true, "strains_along_the_cell_vectors_in_the_plane_percent": [0.41, 0.41], "principal_strains_in_the_plane_percent": [0.41, 0.41], "strain_along_the_growth_percent": -0.36, "mean_bonds_A": {"Al–O": 1.912}, "mean_B_O_B_angles_degrees": {"in the plane": 167.1, "across the plane": 162.8}, "electronic_permittivity_r2scan": 5.11, "share_of_exact_exchange": 0.196, "orbitals_of_the_edges_r2scan": {"valence": {"O 2p": 0.832, "Al 3p": 0.007, "La 5d": 0.007, "Bi 6s": 0.141, "Bi 6p": 0.008}, "conduction": {"O 2s": 0.107, "O 2p": 0.151, "Al 3s": 0.013, "Al 3p": 0.008, "La 5d": 0.183, "Bi 6p": 0.537}}, "gap_eV": {"r²SCAN": 4.209, "HSE06": 4.915, "dielectric-dependent hybrid": 5.21, "that hybrid with spin–orbit coupling": 4.193}, "structure_before_relaxing_A": {"symbols": ["O", "O", "O", "O", "O", "O", "O", "O", "O", "O", "O", "O", "Al", "Al", "Al", "Al", "La", "Bi", "La", "Bi"], "cell": [[5.378, 0.0, 0.0], [0.0, 5.378, 0.0], [0.0, 0.0, 7.556392]], "positions": [[1.21005, 1.47895, -0.188898], [3.89905, 1.21005, 0.188898], [1.47895, 4.16795, -0.188898], [4.16795, 3.89905, 0.188898], [0.268917, 0.0, 1.889098], [2.420083, 2.689, 1.889098], [1.21005, 1.47895, 3.967094], [3.89905, 1.21005, 3.589298], [1.47895, 4.16795, 3.967094], [4.16795, 3.89905, 3.589298], [-0.268917, 0.0, 5.667294], [2.957917, 2.689, 5.667294], [0.0, 0.0, 0.0], [2.689, 2.689, 0.0], [0.0, 0.0, 3.778196], [2.689, 2.689, 3.778196], [2.689, 0.0, 1.889098], [0.0, 2.689, 1.889098], [2.689, 0.0, 5.667294], [0.0, 2.689, 5.667294]]}, "structure_after_relaxing_A": {"symbols": ["O", "O", "O", "O", "O", "O", "O", "O", "O", "O", "O", "O", "Al", "Al", "Al", "Al", "La", "Bi", "La", "Bi"], "cell": [[5.378, 0.0, 0.0], [0.0, 5.378, 0.0], [0.0, 0.0, 7.547816]], "positions": [[1.28365, 1.405046, 7.357665], [3.969226, 1.275288, 0.20014], [1.408774, 4.102712, 7.347676], [4.09435, 3.972954, 0.190151], [0.25126, 0.110957, 1.886954], [2.392156, 2.689493, 1.886954], [1.28365, 1.405046, 3.964059], [3.969226, 1.275288, 3.573768], [1.408774, 4.102712, 3.974048], [4.09435, 3.972954, 3.583757], [5.12674, -0.110957, 5.660862], [2.985844, 2.688507, 5.660862], [-0.0, 0.0, -0.0], [2.689, 2.689, -0.0], [-0.0, 0.0, 3.773908], [2.689, 2.689, 3.773908], [2.711786, -0.076108, 1.886954], [0.010178, 2.466261, 1.886954], [2.666214, 0.076108, 5.660862], [-0.010178, 2.911739, 5.660862]]}}], "superlattice": {"thicknesses_A": {"La₀.₅Bi₀.₅AlO₃": 20.8, "SrGeO₃": 24.7}, "atoms_held": [1, 3, 6, 8, 11, 14, 17, 20, 23, 26, 29, 31, 34, 36, 39, 42, 45, 48, 51, 53, 56, 59, 63, 66, 70, 73, 76, 79, 82, 85, 89, 92, 95, 98, 102, 105, 108, 111, 115, 118], "structure_before_relaxing_A": {"symbols": ["O", "O", "O", "O", "O", "O", "O", "O", "O", "O", "O", "O", "O", "O", "O", "O", "O", "O", "O", "O", "O", "O", "O", "O", "O", "O", "O", "O", "O", "O", "O", "O", "O", "Al", "Al", "Al", "Al", "Al", "Al", "Al", "Al", "Al", "Al", "Al", "La", "La", "La", "Bi", "Bi", "Bi", "La", "La", "Bi", "Bi", "Bi", "O", "O", "O", "O", "O", "O", "O", "O", "O", "O", "O", "O", "O", "O", "O", "O", "O", "O", "O", "O", "O", "O", "O", "O", "O", "O", "O", "O", "O", "O", "O", "O", "O", "O", "O", "O", "O", "O", "O", "Ge", "Ge", "Ge", "Ge", "Ge", "Ge", "Ge", "Ge", "Ge", "Ge", "Ge", "Ge", "Ge", "Sr", "Sr", "Sr", "Sr", "Sr", "Sr", "Sr", "Sr", "Sr", "Sr", "Sr", "Sr", "Sr"], "cell": [[5.378, 0.0, 0.0], [0.0, 5.378, 0.0], [0.0, 0.0, 45.474021]], "positions": [[1.28365, 1.405046, 45.28387], [1.28365, 1.405046, 7.357665], [1.28365, 1.405046, 14.905481], [3.969226, 1.275288, 7.747956], [3.969226, 1.275288, 15.295772], [1.408774, 4.102712, 45.273881], [1.408774, 4.102712, 7.347676], [1.408774, 4.102712, 14.895492], [4.09435, 3.972954, 7.737967], [4.09435, 3.972954, 15.285783], [0.25126, 0.110957, 1.886954], [0.25126, 0.110957, 9.43477], [0.25126, 0.110957, 16.982586], [2.392156, 2.689493, 1.886954], [2.392156, 2.689493, 9.43477], [2.392156, 2.689493, 16.982586], [1.28365, 1.405046, 3.964059], [1.28365, 1.405046, 11.511875], [1.28365, 1.405046, 19.059691], [3.969226, 1.275288, 3.573768], [3.969226, 1.275288, 11.121584], [3.969226, 1.275288, 18.6694], [1.408774, 4.102712, 3.974048], [1.408774, 4.102712, 11.521864], [1.408774, 4.102712, 19.06968], [4.09435, 3.972954, 3.583757], [4.09435, 3.972954, 11.131573], [4.09435, 3.972954, 18.679389], [5.12674, 5.267043, 5.660862], [5.12674, 5.267043, 13.208678], [2.985844, 2.688507, 5.660862], [2.985844, 2.688507, 13.208678], [2.985844, 2.688507, 20.756494], [-0.0, -0.0, 0.0], [-0.0, -0.0, 7.547816], [-0.0, -0.0, 15.095632], [2.689, 2.689, 7.547816], [2.689, 2.689, 15.095632], [-0.0, -0.0, 3.773908], [-0.0, -0.0, 11.321724], [-0.0, -0.0, 18.86954], [2.689, 2.689, 3.773908], [2.689, 2.689, 11.321724], [2.689, 2.689, 18.86954], [2.711786, 5.301892, 1.886954], [2.711786, 5.301892, 9.43477], [2.711786, 5.301892, 16.982586], [0.010178, 2.466261, 1.886954], [0.010178, 2.466261, 9.43477], [0.010178, 2.466261, 16.982586], [2.666214, 0.076108, 5.660862], [2.666214, 0.076108, 13.208678], [5.367822, 2.911739, 5.660862], [5.367822, 2.911739, 13.208678], [5.367822, 2.911739, 20.756494], [1.344279, 1.344725, 22.636301], [1.344279, 1.344725, 30.241694], [1.344279, 1.344725, 37.847087], [4.033279, 1.344275, 22.679383], [4.033279, 1.344275, 30.284776], [4.033279, 1.344275, 37.890169], [4.033279, 1.344275, 0.021541], [1.344721, 4.033725, 22.636301], [1.344721, 4.033725, 30.241694], [1.344721, 4.033725, 37.847087], [4.033721, 4.033275, 22.679383], [4.033721, 4.033275, 30.284776], [4.033721, 4.033275, 37.890169], [4.033721, 4.033275, 0.021541], [0.03072, 0.0, 24.55919], [0.03072, 0.0, 32.164583], [0.03072, 0.0, 39.769976], [2.65828, 2.689, 24.55919], [2.65828, 2.689, 32.164583], [2.65828, 2.689, 39.769976], [1.344279, 1.344725, 26.482079], [1.344279, 1.344725, 34.087472], [1.344279, 1.344725, 41.692865], [4.033279, 1.344275, 26.438998], [4.033279, 1.344275, 34.044391], [4.033279, 1.344275, 41.649784], [1.344721, 4.033725, 26.482079], [1.344721, 4.033725, 34.087472], [1.344721, 4.033725, 41.692865], [4.033721, 4.033275, 26.438998], [4.033721, 4.033275, 34.044391], [4.033721, 4.033275, 41.649784], [5.34728, 0.0, 20.756494], [5.34728, 0.0, 28.361887], [5.34728, 0.0, 35.96728], [5.34728, 0.0, 43.572673], [2.71972, 2.689, 28.361887], [2.71972, 2.689, 35.96728], [2.71972, 2.689, 43.572673], [-0.0, 0.0, 22.657842], [-0.0, 0.0, 30.263235], [-0.0, 0.0, 37.868628], [2.689, 2.689, 22.657842], [2.689, 2.689, 30.263235], [2.689, 2.689, 37.868628], [2.689, 2.689, 0.0], [-0.0, 0.0, 26.460538], [-0.0, 0.0, 34.065931], [-0.0, 0.0, 41.671324], [2.689, 2.689, 26.460538], [2.689, 2.689, 34.065931], [2.689, 2.689, 41.671324], [2.6895, 5.377945, 24.55919], [2.6895, 5.377945, 32.164583], [2.6895, 5.377945, 39.769976], [5.3775, 2.688945, 24.55919], [5.3775, 2.688945, 32.164583], [5.3775, 2.688945, 39.769976], [2.6885, 5.5e-05, 20.756494], [2.6885, 5.5e-05, 28.361887], [2.6885, 5.5e-05, 35.96728], [2.6885, 5.5e-05, 43.572673], [0.0005, 2.689055, 28.361887], [0.0005, 2.689055, 35.96728], [0.0005, 2.689055, 43.572673]]}, "structure_after_relaxing_A": {"symbols": ["O", "O", "O", "O", "O", "O", "O", "O", "O", "O", "O", "O", "O", "O", "O", "O", "O", "O", "O", "O", "O", "O", "O", "O", "O", "O", "O", "O", "O", "O", "O", "O", "O", "Al", "Al", "Al", "Al", "Al", "Al", "Al", "Al", "Al", "Al", "Al", "La", "La", "La", "Bi", "Bi", "Bi", "La", "La", "Bi", "Bi", "Bi", "O", "O", "O", "O", "O", "O", "O", "O", "O", "O", "O", "O", "O", "O", "O", "O", "O", "O", "O", "O", "O", "O", "O", "O", "O", "O", "O", "O", "O", "O", "O", "O", "O", "O", "O", "O", "O", "O", "O", "Ge", "Ge", "Ge", "Ge", "Ge", "Ge", "Ge", "Ge", "Ge", "Ge", "Ge", "Ge", "Ge", "Sr", "Sr", "Sr", "Sr", "Sr", "Sr", "Sr", "Sr", "Sr", "Sr", "Sr", "Sr", "Sr"], "cell": [[5.378, 0.0, 0.0], [0.0, 5.378, 0.0], [0.0, 0.0, 45.474021]], "positions": [[1.283527, 1.449907, 45.430317], [1.28365, 1.405046, 7.357665], [1.221101, 1.460343, 14.937395], [3.969226, 1.275288, 7.747956], [3.902137, 1.21014, 15.267681], [1.437503, 4.127583, 45.409592], [1.408774, 4.102712, 7.347676], [1.447483, 4.142757, 14.912543], [4.09435, 3.972954, 7.737967], [4.133512, 3.92759, 15.266553], [0.163124, 0.128996, 1.870031], [0.25126, 0.110957, 9.43477], [0.213489, 0.10185, 16.978332], [2.475766, 2.691686, 1.886837], [2.392156, 2.689493, 9.43477], [2.424357, 2.697092, 16.979327], [1.446892, 1.255795, 3.893967], [1.28365, 1.405046, 11.511875], [1.226819, 1.446214, 18.972688], [4.126081, 1.445917, 3.617221], [3.969226, 1.275288, 11.121584], [3.9409, 1.251268, 18.716666], [1.258015, 3.959862, 3.944204], [1.408774, 4.102712, 11.521864], [1.376303, 4.079206, 19.022752], [3.912997, 4.162582, 3.636735], [4.09435, 3.972954, 11.131573], [4.115108, 3.936199, 18.774655], [5.150887, 5.266693, 5.665361], [5.12674, 5.267043, 13.208678], [2.95902, 2.704501, 5.668397], [2.985844, 2.688507, 13.208678], [2.866676, 2.679859, 20.793787], [0.022296, -0.031408, -0.053105], [0.0, 0.0, 7.547816], [-0.016701, -0.008717, 15.09413], [2.689, 2.689, 7.547816], [2.712823, 2.687155, 15.092182], [-0.01539, 0.002799, 3.771707], [0.0, 0.0, 11.321724], [-0.001632, 0.0208, 18.87372], [2.710832, 2.705427, 3.79289], [2.689, 2.689, 11.321724], [2.687039, 2.663302, 18.881677], [2.695445, 5.353563, 1.881255], [2.711786, 5.301892, 9.43477], [2.727875, 5.283468, 17.008763], [0.038987, 2.443964, 1.851708], [0.010178, 2.466261, 9.43477], [0.103315, 2.446829, 16.971375], [2.674733, 0.047502, 5.648104], [2.666214, 0.076108, 13.208678], [5.374231, 2.9031, 5.678148], [5.367822, 2.911739, 13.208678], [5.391914, 2.935921, 20.599692], [1.381663, 1.284821, 22.585665], [1.344279, 1.344725, 30.241694], [1.342013, 1.35076, 37.835594], [4.056145, 1.355465, 22.777246], [4.033279, 1.344275, 30.284776], [4.032043, 1.34618, 37.899474], [3.981186, 1.34038, 0.15565], [1.282213, 3.955483, 22.524337], [1.344721, 4.033725, 30.241694], [1.34729, 4.04065, 37.832064], [3.994899, 4.059849, 22.762251], [4.033721, 4.033275, 30.284776], [4.036804, 4.035786, 37.89631], [4.071356, 4.000398, 0.130416], [0.112363, -0.023964, 24.563595], [0.03072, 0.0, 32.164583], [0.060776, 0.002335, 39.772254], [2.581005, 2.699574, 24.559521], [2.65828, 2.689, 32.164583], [2.629746, 2.700786, 39.758798], [1.335088, 1.352594, 26.512456], [1.344279, 1.344725, 34.087472], [1.360635, 1.3495, 41.714231], [4.024976, 1.332056, 26.398873], [4.033279, 1.344275, 34.044391], [4.043678, 1.37091, 41.604296], [1.356114, 4.042574, 26.526226], [1.344721, 4.033725, 34.087472], [1.341245, 4.030517, 41.724978], [4.044676, 4.021518, 26.413803], [4.033721, 4.033275, 34.044391], [4.019079, 4.052432, 41.614462], [5.234554, -0.112039, 20.796206], [5.324806, 0.003741, 28.362823], [5.34728, 0.0, 35.96728], [5.28904, 0.019256, 43.550149], [2.743225, 2.68301, 28.361808], [2.71972, 2.689, 35.96728], [2.795095, 2.686959, 43.562963], [-0.0174, 0.02533, 22.673098], [0.0, 0.0, 30.263235], [0.003414, 0.003819, 37.869742], [2.706307, 2.677671, 22.65385], [2.689, 2.689, 30.263235], [2.68668, 2.693767, 37.865156], [2.678224, 2.725988, -0.027018], [0.007492, -0.002287, 26.464533], [0.0, 0.0, 34.065931], [-0.005414, 0.011212, 41.683325], [2.68291, 2.688775, 26.460482], [2.689, 2.689, 34.065931], [2.696621, 2.700085, 41.653911], [2.691519, 5.378895, 24.579232], [2.6895, 5.377945, 32.164583], [2.689425, 5.386576, 39.760617], [5.37713, 2.692859, 24.556844], [5.3775, 2.688945, 32.164583], [5.379579, 2.697386, 39.762165], [2.682038, 0.037865, 20.776249], [2.691238, 0.00029, 28.367245], [2.6885, 5.5e-05, 35.96728], [2.691044, 0.020583, 43.53187], [-0.001267, 2.688712, 28.364659], [0.0005, 2.689055, 35.96728], [0.00722, 2.702543, 43.547027]]}}, "run_times": ["r²SCAN relaxation of a strained layer in the DFT code, 4 runs (20 atoms): 27 to 92 s each on 16 vCPUs (AMD EPYC).", "r²SCAN bands and permittivity of a strained layer in the DFT code, 2 runs (20 atoms): 44 to 55 s each on 16 vCPUs (AMD EPYC).", "r²SCAN, HSE06, dielectric-dependent hybrid and spin–orbit levels of a strained layer in the DFT code, 2 runs (20 atoms): 86 to 92 s each on 16 vCPUs (AMD EPYC).", "r²SCAN relaxation of the superlattice (120 atoms): 178 s on 16 vCPUs (AMD EPYC)."]}